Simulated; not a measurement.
{"formula": "Fe4OF7", "space_group": "P2_1", "property": "electric field gradients and quadrupole couplings", "method": {"name": "r²SCAN+U (U = 2.5 eV on Fe)", "program": "dft", "known_error": "In our tests on 74 crystals, none a known magnet or with a U, 83 quadrupole couplings lay typically 10% from the measured ones, but small ones can be far off, and in four salts with nearly degenerate d orbitals Fe's Mössbauer splittings were mostly 1.6 to 3 times too large."}, "notes": ["The gradients are for atoms at rest. Vzz is the tensor's principal value of largest size. A coupling is the size of eQVzz/h, for the isotope's tabulated quadrupole moment Q (Stone, IAEA, INDC(NDS)-0833, 2021). A site's number counts its element's sites in the structure's order.", "The gradients are those of the magnetic state, whose order, uneven filling of the orbitals or slight distortion can give a site a gradient or an asymmetry that the structure's symmetry forbids. Where it makes a site's atoms differ, the largest is given. An NQR line leaves out the hyperfine field of that order, which would split it.", "The remaining notes are on the crystal's structure and ground state.", "In our tests on five chlorides and bromides, the gap in r²SCAN with a U was up to 1.5 eV too narrow. We have tested no fluoride, whose gap may be several eV too narrow.", "r²SCAN+U can choose the wrong magnetic order, or give one to a crystal that really has none."], "caution": "Some of these results are doubtful; see the notes after them.", "values": {"sites": {"Fe1": {"Vzz_1e21_V_per_m2": 14.4, "asymmetry": 0.3}, "Fe2": {"Vzz_1e21_V_per_m2": 16.8, "asymmetry": 0.37}, "Fe3": {"Vzz_1e21_V_per_m2": 17.1, "asymmetry": 0.26}, "Fe4": {"Vzz_1e21_V_per_m2": -9.42, "asymmetry": 0.56}, "O": {"Vzz_1e21_V_per_m2": -3.72, "asymmetry": 0.24, "Vzz_axis": "at 89° to its shortest bond (to Fe)", "isotope": "17O", "quadrupole_coupling_size_MHz": 2.3, "highest_NQR_line_MHz": 0.682}, "F1": {"Vzz_1e21_V_per_m2": -6.16, "asymmetry": 0.46}, "F2": {"Vzz_1e21_V_per_m2": -6.01, "asymmetry": 0.6}, "F3": {"Vzz_1e21_V_per_m2": -6.8, "asymmetry": 0.38}, "F4": {"Vzz_1e21_V_per_m2": -6.78, "asymmetry": 0.93}, "F5": {"Vzz_1e21_V_per_m2": -6.67, "asymmetry": 0.9}, "F6": {"Vzz_1e21_V_per_m2": 6.91, "asymmetry": 0.89}, "F7": {"Vzz_1e21_V_per_m2": -6.91, "asymmetry": 0.55}}}, "structure": {"cell": {"a": 5.709, "b": 4.702, "c": 10.786, "beta": 99.1}, "sites": [["Fe", "2a", 0.016, 0, 0.2552], ["Fe", "2a", 0.243, 0.4733, 0.4901], ["Fe", "2a", 0.2463, 0.9895, 0.9936], ["Fe", "2a", 0.4806, 0.4653, 0.2546], ["O", "2a", 0.2409, 0.2925, 0.3171], ["F", "2a", 0.0304, 0.7932, 0.4282], ["F", "2a", 0.0371, 0.6678, 0.9304], ["F", "2a", 0.2348, 0.1844, 0.8157], ["F", "2a", 0.2711, 0.6955, 0.6735], ["F", "2a", 0.2839, 0.78, 0.1695], ["F", "2a", 0.4657, 0.1933, 0.5855], ["F", "2a", 0.468, 0.2911, 0.0804]], "relaxed_in": "r²SCAN+U (U = 2.5 eV on Fe)", "starting_structure": "a calculated one from the Alexandria database"}, "ground_state": {"method": "r²SCAN+U", "program": "dft", "energy_above_hull_meV_per_atom": 35, "magnetic_order": "antiferromagnetic"}, "notes_on_the_results": {"notes": ["By Löwdin's projections, O's p orbital along the axis of Vzz holds 1.79 electrons, and the two across it 1.70 each on average. These counts move charge from anions to cations, so they compare only between sites with like neighbours, and to about 0.03 electron. In our tests an imbalance of under 0.2 electron followed the gradient poorly.", "Where the asymmetry is near 1, Vzz's sign and axis say little.", "The remaining notes are on the crystal's structure and ground state.", "The electrons with a U may settle in several states, and this is the lowest that a search found in this cell."]}, "run_times": {"this_property": ["r²SCAN+U single point with electric field gradients (48 atoms, 84 k-points, spin-polarised): 6.2 min on 16 vCPUs (Intel Xeon).", "r²SCAN+U single point (48 atoms, 84 k-points, spin-polarised): 9.4 min on 16 vCPUs (Intel Xeon).", "Together these used 4.2 vCPU-hours."]}}